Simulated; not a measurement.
{"formula": "Cs2O", "space_group": "R-3m", "property": "relaxed structure and formation energy", "method": {"name": "r²SCAN+rVV10", "program": "dft", "known_error": "On layered crystals in our tests, it missed measured formation enthalpies by 0.08 eV per atom and volumes by 1.9% on average. Its competing phases and elements may have used one too. Put on one zero, their energies agreed within 0.13 meV per atom in nine of ten, but about one magnetic run in fifty ended in another state."}, "notes": ["A learned potential took the relaxation's first steps, and DFT finished it. No distortion of lower symmetry was looked for, except any that an order of spins or orbitals brings, so the crystal may be unstable against one.", "The hull is built from a list of measured and predicted phases of these elements, in the same method. Most of those were relaxed by a learned potential and then loosely by DFT, which in a few left the potential's cell as it was.", "The formation energy is relative to bcc Cs and O₂ molecules.", "The gap in r²SCAN+rVV10 is typically 20 to 30% too narrow, by our tests."], "structure": {"cell": {"a": 4.132, "c": 19.421}, "sites": [["Cs", "6c", 0, 0, 0.2553], ["O", "3a", 0, 0, 0]], "relaxed_in": "r²SCAN+rVV10", "before_relaxation": {"source": "a measured one from the Crystallography Open Database", "space_group": "R-3m", "cell": {"a": 4.256, "c": 18.99}, "sites": [["Cs", "6c", 0, 0, 0.256], ["O", "3a", 0, 0, 0]]}}, "values": {"formation_energy_eV_per_atom": -1.195, "energy_above_hull_meV_per_atom": 0, "cohesive_energy_eV_per_atom": 2.66, "band_gap_eV": 1.57, "gap_is_direct": false, "least_direct_gap_eV": 2.18, "density_g_per_cm3": 4.89, "volume_Å3_per_atom": 31.91, "magnetic_order": "none", "dimensions_of_bonding": 2, "is_polar": false, "nearest_neighbours_Å": {"Cs–O": 2.83}, "neighbours": {"Cs": "3 O at 2.83 Å [CsO₃, with angles of 94°]", "O": "6 Cs at 2.83 Å [OCs₆ octahedron, angles 86 to 94°]"}, "shortest_distances_of_other_pairs_Å": {"Cs–Cs": 3.86}, "lowest_mixture_of_other_formulas": [{"formula": "Cs5O2", "space_group": "C2/c", "share_of_atoms": 0.778, "formation_energy_eV_per_atom": -0.992, "structure_is_from": "Alexandria"}, {"formula": "Cs2O2", "space_group": "Immm", "share_of_atoms": 0.222, "formation_energy_eV_per_atom": -1.225, "structure_is_from": "the Materials Project"}], "energy_above_that_mixture_meV_per_atom": -151}, "measured": ["Measured at an unlisted temperature: a = 4.256 Å and c = 18.990 Å (Wyckoff, Crystal Structures, volume 1, 1963; COD 9009127). The relaxed volume is 3.6% smaller. In the measured cell, the relaxed fractional coordinates put every atom within 0.02 Å of its measured place.", "The measured enthalpy of formation is −1.195 eV per atom, at room temperature, taken here to be of the form with space group R-3m (quoted by Friedrich et al., arXiv:1811.08952, 2018).", "The measured band gap is 1.65 eV, an indirect gap, at 4.2 K, by optical absorption, taken here to be of the form with space group R-3m (Gemming et al., Journal of Solid State Chemistry, 2005).", "The measured least direct gap is 2.2 eV, at 4.2 K, by optical absorption (Gemming et al., Journal of Solid State Chemistry, 2005).", "The measured optical gap is 1.65 eV, an indirect edge, at 4.2 K, by optical absorption, taken here to be of the form with space group R-3m (Gemming et al., Journal of Solid State Chemistry, 2005).", "The measured melting point is 768 K, by differential thermal analysis (Touzain, Journal of Thermal Analysis, 1976).", "The measured heat capacity is 25.33 J/(K·mol of atoms), at 298.15 K, by adiabatic calorimetry (Flotow and Osborne, The Journal of Chemical Thermodynamics, 1974).", "The measured standard entropy is 48.96 J/(K·mol of atoms), at 298.15 K, by adiabatic calorimetry (Flotow and Osborne, The Journal of Chemical Thermodynamics, 1974).", "A measured enthalpy of formation is usually for about 298 K, and from the elements in their standard states. It includes zero-point motion and the heat that the compound and its elements take up from 0 K, which a calculated formation energy leaves out.", "A measured gap includes the effects of vibrations and of spin–orbit coupling, which usually narrow it, and an optical one is lower again by the exciton's binding. Where the gap is indirect, a value that isn't said to be direct or indirect may be the lowest direct gap.", "Measured: band gap 2.0 eV.", "Measured: band gap 2.0 eV (approximate).", "Measured: band gap 2.1 eV (n-type, approximate).", "Measured: cohesive energy 173 kcal/mol, or 2.501 eV per atom (atomization energy per formula unit).", "Measured: cohesive energy 2.5 eV per atom.", "Measured: density 4.71 g/cm³ (anti-CdCl2 type, powder, calculated from measured lattice constants, X-ray density).", "Measured: density 4.65 g/cm³.", "Measured: density 4.65 g/cm³ (hexagonal, 298 K).", "Measured: formation enthalpy -82.7 kcal/mol (298 K).", "Measured: formation enthalpy -82.1 kcal/mol (298 K).", "Measured: volume 33.10 Å³/atom (diffraction)."], "notes_on_the_results": {"notes": ["The strongest bonds, judged by their lengths, form layers, and the shortest contact between those is Cs–Cs at 4.19 Å.", "Another structure of this formula, one built by analogy with a form of Rb₂O, in space group P-3m1, lies 4 meV per atom above the crystal, which counts as a tie, and its volume is about 2% larger.", "The relaxed crystal is itself among the listed phases, one from the Materials Project, and the Materials Project or the COD lists a sample in its space group.", "No moments survive from a start with parallel spins.", "The band gap is indirect, from the zone-boundary point k = (0.5, 0, 0.5) to Γ. The least direct gap lies at Γ. Here k is in the reciprocal axes of the conventional cell."]}, "run_times": {"relaxation_and_ground_state": ["r²SCAN+rVV10 single point, 2 runs (3 atoms): 5 s (108 k-points, spin-polarised) and 5 s (500 k-points) on 4 vCPUs (AMD EPYC).", "r²SCAN+rVV10 relaxation (3 atoms, 108 k-points, 6 steps): 7 s on 4 vCPUs (AMD EPYC).", "r²SCAN+rVV10 single point with band energies, 3 runs (3 atoms, 108 k-points): from 5 s (bands at 19 k-points) to 6 s (bands at 68 k-points) on 4 vCPUs (AMD EPYC), summing to 16 s.", "Together these used 2.2 vCPU-minutes."]}}